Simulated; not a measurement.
{"formula": "K2Li2NpTe4", "space_group": "C2/m", "property": "magnetic ground state among collinear orders", "method": {"name": "r²SCAN+rVV10", "program": "dft", "known_error": "On compounds of Ce, Yb and the actinides in our tests, it told rightly whether a magnet has a net moment or is an antiferromagnet in 29 of 41, and gave moments to 30 of 43 that have no magnetic order."}, "notes": ["The moments are spins alone, and a site's is that within a sphere whose radius is about 0.4 of its atom's shortest bond.", "A label such as Te1 counts that element's sites, in the structure's order.", "The values with spin–orbit coupling rest on a further run, with no atom moved and the spins started along c. All the others leave it out. A small change in an actinide's spin doesn't show that the coupling matters little.", "A partly filled 5f shell has several states in r²SCAN, and a calculation can end in one that is up to 0.1 eV per atom above the lowest, with another gap and another ranking of the magnetic orders.", "The moments on neptunium are the spins alone, without the orbital moment, which opposes the spin and is usually as large or larger. The real moments on neptunium, and their order, may be quite different, or they may vanish.", "The fillings of the 5f orbitals in these states weren't compared, so some of the difference between them may not be a coupling of the spins.", "With moments on an open 5f shell, the gap in r²SCAN+rVV10 was typically one to two thirds of HSE06's in our tests, both without spin–orbit coupling, which may narrow them.", "With spin–orbit coupling a gap in r²SCAN+rVV10 is usually too narrow, so it needn't be nearer the real one than the gap without."], "caution": "Some of these results are doubtful; see the notes after them.", "structure": {"cell": {"a": 16.344, "b": 4.51, "c": 8.254, "beta": 110.6}, "sites": [["K", "4i", 0.1368, 0, 0.564], ["Li", "4i", 0.3165, 0, 0.01], ["Np", "2a", 0, 0, 0], ["Te", "4i", 0.198, 0, 0.1875], ["Te", "4i", 0.485, 0, 0.2429]], "relaxed_in": "r²SCAN+rVV10", "starting_structure": "a calculated one from the Alexandria database"}, "values": {"magnetic_order": "antiferromagnetic", "kind_of_order_is_decided_in_this_method": true, "net_moment_μB_per_formula_unit": 0.0, "site_moments_μB": {"Np": [3.3, -3.3], "Te1": [0.05, -0.05]}, "with_spin_orbit": {"sizes_of_spin_moments_μB": {"Np": 3.11}}, "without_it_on_the_same_k_points": {"sizes_of_spin_moments_μB": {"Np": 3.3}}, "list_of_orders": [{"order": "the ground state's order (spins opposed in all of the Np–Np pairs at 4.50 Å, all at 8.23 Å and half at 8.53 Å)", "energy_meV_per_magnetic_atom": -126}, {"order": "spins opposed in all of the Np–Np pairs at 4.50 Å, none at 8.23 Å and half at 8.53 Å", "energy_meV_per_magnetic_atom": -124}, {"order": "spins opposed in none of the Np–Np pairs at 4.50 Å, all at 8.23 Å and none at 8.53 Å", "energy_meV_per_magnetic_atom": -3.6}, {"order": "spins opposed in none of the Np–Np pairs at 4.50 Å, all at 8.23 Å and all at 8.53 Å", "energy_meV_per_magnetic_atom": -1.6}, {"order": "parallel spins", "energy_meV_per_magnetic_atom": 0}]}, "ground_state": {"method": "r²SCAN+rVV10", "program": "dft", "energy_above_hull_meV_per_atom": 0}, "notes_on_the_results": {"notes": ["By their coarse meshes of k-points, the list's energies can be several meV off.", "Spins are opposed in all of the Np–Np pairs at 4.51 Å. The spins form alternating (1 1 −1) layers, 3.9 Å apart.", "This is the lowest state found from six collinear starts. The list's distances and energies, per Np, are from rougher runs with fewer k-points, on the structure relaxed from parallel spins. With the two compared states relaxed and with the full k-points, this state lies 132 meV per Np below parallel spins. The list leaves out further states, from +1.7 up."]}}